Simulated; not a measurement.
{"material": "CdI₂-type ZnCl₂ on PtS₂, antiparallel", "series": ["One layer on PtS₂, antiparallel, on a common lattice: the upper layer changes", "CdI₂-type ZnCl₂ on one layer, antiparallel, on a common lattice: the lower layer changes"], "method": "Plane-wave PAW DFT in VASP, with static nuclei and a dipole correction, for a free-standing stack. It's relaxed in r²SCAN+rVV10 at 480 eV and 12×12 k-points, and again in each of rev-vdW-DF2, optB86b-vdW and LDA, on that method's own lattice. The layers are strained to one lattice, at which their tensions cancel, so there is no moiré. HSE06-D3(BJ) gives single points on the r²SCAN+rVV10 structures, at 350 eV and 9×9 k-points. Levels are generalised Kohn–Sham ones, on the mesh and the lines of symmetry, or for HSE06 on its mesh and at the main method's edges and valleys. Spin–orbit coupling is left out unless it's named, and starts with spin were tried in r²SCAN+rVV10. Each layer's type of structure is assumed, and it may never have been made in that form. The whole upper layer is shifted along the cell's long diagonal, and at each shift only its mean place in the plane is held. Each stacking keeps its symmetry, which in the hollows is threefold. Barriers and stresses are read from a Fourier series through those energies and slopes. Real bilayers switch by moving their walls, so the barrier gives no coercive field. The FFT grids are set by hand, so that compared runs share them, and VASP warns wherever one is under its accurate size.", "definitions": "In the eclipsed stacking the facing anions lie over each other, and the hollow ones are a third and two thirds of the cell's long diagonal from it. A stacking's letters are its planes' sites from the bottom, with capitals for the anions and a space between layers. Two layers are parallel if the sites run the same way from the first plane of each to its second. The binding energy is against the layers alone on the same lattice, per area of one interface, and a spacing is between the facing planes of atoms. The potential's step is the electrostatic potential in the vacuum above less that below, and so is positive where the dipole points up. An electron's vacuum level is that much higher below than above. The polarisation is the dipole per area, which is ε₀ times the step. The moved electrons are those that cross the middle of a gap as the layers are put together.", "known_errors": ["Against measurements, r²SCAN+rVV10's mean absolute error, as a share of their mean, is 16% for the steps of BN's and four dichalcogenides' parallel stacks of 2 to 6 layers (chiefly Wang et al., arXiv:2108.07659, and Cao et al., arXiv:2407.20303; 14 values, mostly too low; 18% in changes between like cases, with 13 of 16 the right way; mark met); 2.8% for a BN bilayer's steps up to 1.7 GPa (arXiv:2609.30491; 5 values, mostly too high; 13% in changes between like cases, with 10 of 10 the right way; mark met); 6% for the splittings at K between the layers of WSe₂ (2 values; 36% in changes between like cases, with 1 of 1 the right way; mark met); 7% for bilayers' shear modes (10 values, mostly too low; 29% in changes between like cases, with 4 of 4 the right way; mark met); 6% for their breathing modes (7 values, mostly too low; 48% in changes between like cases, with 5 of 5 the right way; mark met); 51% for a shear wall's width in WS₂ (Weston et al., arXiv:1911.12664, who don't define it; 1 value, too high; mark missed); 0.3% for hexagonal layers' lattice constants, against their bulk crystals' (11 values, mostly too high; 2.2% in changes between like cases, with 53 of 53 the right way; mark met); 1.6% for the distances between layers' middles, against their bulk crystals' (13 values, mostly too high; 3.4% in changes between like cases, with 67 of 67 the right way; mark met). The marks are our own, and were set beforehand.", "Barriers and binding energies weren't checked against measurements. In an early sample of these bilayers, the bridge's energy differs from the RPA's by 6% (40 cases, and 30% at worst) in r²SCAN+rVV10, and by 77% (40 cases, mostly above, and 124% at worst) in HSE06-D3(BJ). Neither the RPA nor HSE06-D3(BJ) has its own spacings, on which that energy depends steeply.", "The LDA has no long-range dispersion. Its binding energies in an early sample of bilayers differ from r²SCAN+rVV10's by 34% (144 cases, mostly below, and 50% at worst).", "In an early sample, Quantum ESPRESSO differs from VASP by 7% (47 cases, mostly below, and at worst −9.9 against +1.9 mV) in the step, and 11% (56 cases, mostly below, and 18% at worst) in the bridge's energy. Each such percentage is the sum of the differences' sizes over the sum of the values'. A later case can differ by more than the sample's worst.", "A Janus layer's own step differs between the codes through Quantum ESPRESSO's potentials, which were made for PBE. In one MoSSe layer its step is 11% under VASP's with PseudoDojo's and 5% over with SG15's, while harder potentials move VASP's by under 2%.", "Band edges and gaps weren't checked against measurements. These methods' gaps, HSE06's included, are usually under a free layer's quasiparticle gap."], "doubts": ["Some of these results are doubtful; see the notes after them."], "layers_from_the_bottom": [{"layer": "PtS₂", "structure": "octahedral (T)", "r²SCAN+rVV10": {"own_lattice_constant_A": 3.527, "strain_percent": -0.01, "size_of_its_own_step_V": 0.0}}, {"layer": "CdI₂-type ZnCl₂", "structure": "octahedral (T)", "r²SCAN+rVV10": {"own_lattice_constant_A": 3.526, "strain_percent": 0.02, "size_of_its_own_step_V": 0.0}}], "symmetry": "The two hollow stackings aren't related by symmetry, so they can differ in energy, and their dipoles needn't be opposite.", "lattice_constant_A": {"r²SCAN+rVV10": 3.527, "rev-vdW-DF2": 3.548, "optB86b-vdW": 3.542, "LDA": 3.499}, "binding_energy_in_the_lower_hollow_meV_per_A2": {"r²SCAN+rVV10": 14.69, "LDA": 8.21}, "stackings": {"first hollow": {"sites": "AbC AcB", "spacing_A": {"r²SCAN+rVV10": 3.096, "rev-vdW-DF2": 3.025, "optB86b-vdW": 3.032, "LDA": 2.913}, "potential's_step_mV": {"r²SCAN+rVV10": 181.6, "rev-vdW-DF2": 210.9, "optB86b-vdW": 204.8, "LDA": 257.0, "HSE06-D3(BJ)": 148.8}, "upward_force_left_on_the_upper_layer_eV_per_A_per_cell": {"HSE06-D3(BJ)": -0.058}, "electrons_moved_up_1e12_per_cm2": {"r²SCAN+rVV10": [-4.9]}, "shear_mode_of_rigid_layers_per_cm": {"r²SCAN+rVV10": 17.1, "rev-vdW-DF2": 17.6, "optB86b-vdW": 17.6, "LDA": 18.5}, "breathing_mode_of_rigid_layers_per_cm": {"r²SCAN+rVV10": 31.3, "rev-vdW-DF2": 31.9, "optB86b-vdW": 32.0, "LDA": 31.4}, "gap_eV": {"r²SCAN+rVV10": 2.011, "rev-vdW-DF2": 1.732, "rev-vdW-DF2 with spin–orbit coupling": 1.657, "optB86b-vdW": 1.749, "LDA": 1.742, "HSE06": 2.672}, "valence_and_conduction_edges_against_the_vacuum_above_eV": {"r²SCAN+rVV10": [-6.46, -4.449], "rev-vdW-DF2": [-6.323, -4.591], "rev-vdW-DF2 with spin–orbit coupling": [-6.237, -4.58], "optB86b-vdW": [-6.284, -4.534], "LDA": [-6.222, -4.48], "HSE06": [-6.879, -4.207]}, "their_places": {"r²SCAN+rVV10": ["0.25 of the way from Γ to K, with 97% and 3% on the layers from the bottom", "0.46 of the way from Γ to M, with 99% and 1% on the layers from the bottom"], "rev-vdW-DF2 with spin–orbit coupling": ["0.33 of the way from Γ to K, with 96% and 4% on the layers from the bottom", "0.46 of the way from Γ to M, with 98% and 2% on the layers from the bottom"], "HSE06": ["0.50 of the way from Γ to K, with 98% and 2% on the layers from the bottom", "0.46 of the way from Γ to M, with 99% and 1% on the layers from the bottom"]}}, "second hollow": {"sites": "AbC BaC", "energy_over_the_first_hollow_meV_per_cell": {"r²SCAN+rVV10": -0.85, "rev-vdW-DF2": 0.58, "optB86b-vdW": 0.78, "LDA": -0.32, "HSE06-D3(BJ)": 2.15}, "spacing_A": {"r²SCAN+rVV10": 3.115, "rev-vdW-DF2": 3.071, "optB86b-vdW": 3.07, "LDA": 2.959}, "potential's_step_mV": {"r²SCAN+rVV10": 122.2, "rev-vdW-DF2": 133.2, "optB86b-vdW": 130.7, "LDA": 150.9, "HSE06-D3(BJ)": 99.9}, "upward_force_left_on_the_upper_layer_eV_per_A_per_cell": {"HSE06-D3(BJ)": -0.057}, "electrons_moved_up_1e12_per_cm2": {"r²SCAN+rVV10": [-3.15]}, "shear_mode_of_rigid_layers_per_cm": {"r²SCAN+rVV10": 16.6, "rev-vdW-DF2": 16.2, "optB86b-vdW": 16.4, "LDA": 17.0}, "breathing_mode_of_rigid_layers_per_cm": {"r²SCAN+rVV10": 32.5, "rev-vdW-DF2": 32.4, "optB86b-vdW": 32.8, "LDA": 32.7}, "gap_eV": {"r²SCAN+rVV10": 2.014, "rev-vdW-DF2": 1.737, "rev-vdW-DF2 with spin–orbit coupling": 1.666, "optB86b-vdW": 1.754, "LDA": 1.748, "HSE06": 2.681}, "valence_and_conduction_edges_against_the_vacuum_above_eV": {"r²SCAN+rVV10": [-6.52, -4.506], "rev-vdW-DF2": [-6.404, -4.667], "rev-vdW-DF2 with spin–orbit coupling": [-6.32, -4.654], "optB86b-vdW": [-6.36, -4.607], "LDA": [-6.332, -4.583], "HSE06": [-6.935, -4.254]}, "their_places": {"r²SCAN+rVV10": ["0.25 of the way from Γ to K, with 97% and 3% on the layers from the bottom", "0.46 of the way from Γ to M, with 99% and 1% on the layers from the bottom"], "rev-vdW-DF2 with spin–orbit coupling": ["0.33 of the way from Γ to K, with 96% and 4% on the layers from the bottom", "0.46 of the way from Γ to M, with 99% and 1% on the layers from the bottom"], "HSE06": ["0.50 of the way from Γ to K, with 99% and 1% on the layers from the bottom", "0.46 of the way from Γ to M, with 99% and 1% on the layers from the bottom"]}}, "bridge": {"sites": "midway between the hollows", "energy_over_the_first_hollow_meV_per_cell": {"r²SCAN+rVV10": 11.88, "LDA": 11.93, "HSE06-D3(BJ)": 16.97}, "spacing_A": {"r²SCAN+rVV10": 3.204, "LDA": 3.067}, "potential's_step_mV": {"r²SCAN+rVV10": 130.7, "LDA": 172.8, "HSE06-D3(BJ)": 106.3}, "upward_force_left_on_the_upper_layer_eV_per_A_per_cell": {"HSE06-D3(BJ)": -0.054}}, "eclipsed": {"sites": "AbC CbA", "energy_over_the_first_hollow_meV_per_cell": {"r²SCAN+rVV10": 57.36, "rev-vdW-DF2": 56.99, "optB86b-vdW": 60.16, "LDA": 46.31, "HSE06-D3(BJ)": 80.58}, "spacing_A": {"r²SCAN+rVV10": 3.695, "rev-vdW-DF2": 3.638, "optB86b-vdW": 3.626, "LDA": 3.595}, "potential's_step_mV": {"r²SCAN+rVV10": 60.1, "rev-vdW-DF2": 82.8, "optB86b-vdW": 84.7, "LDA": 78.4, "HSE06-D3(BJ)": 50.5}, "upward_force_left_on_the_upper_layer_eV_per_A_per_cell": {"HSE06-D3(BJ)": -0.053}}}, "sliding_between_the_hollows": {"change_in_the_step_from_the_first_to_the_second_mV": {"r²SCAN+rVV10": -59.4, "rev-vdW-DF2": -77.7, "optB86b-vdW": -74.1, "LDA": -106.2, "HSE06-D3(BJ)": -48.8}, "half_the_change_in_polarisation_pC_per_m": {"r²SCAN+rVV10": 0.263, "rev-vdW-DF2": 0.344, "optB86b-vdW": 0.328, "LDA": 0.47, "HSE06-D3(BJ)": 0.216}, "methods_agree_on_that_change's_sign": "yes", "methods_agree_on_the_lower_hollow": "no", "barrier_from_the_lower_hollow_meV_per_cell": {"r²SCAN+rVV10": 12.77, "LDA": 12.28}, "barrier_from_the_lower_hollow_meV_per_A2": {"r²SCAN+rVV10": 1.185, "LDA": 1.159}, "barrier_from_the_higher_hollow_meV_per_cell": {"r²SCAN+rVV10": 11.92, "LDA": 11.97}, "largest_shear_stress_out_of_the_lower_hollow_MPa": {"r²SCAN+rVV10": 290.0, "rev-vdW-DF2": 292.0, "optB86b-vdW": 300.0, "LDA": 277.0}}, "r²SCAN+rVV10_along_the_long_diagonal": {"shift_from_the_eclipsed_stacking_A": [0.0, 1.018, 2.036, 2.545, 3.054, 3.564, 4.073, 5.091], "energy_meV_per_cell": [57.36, 36.49, 0.0, 7.12, 11.88, 6.12, -0.85, 35.84], "spacing_A": [3.695, 3.458, 3.096, 3.163, 3.204, 3.17, 3.115, 3.454], "potential's_step_mV": [60.1, 97.8, 181.6, 158.2, 130.7, 124.7, 122.2, 90.5]}, "r²SCAN+rVV10_structure_in_the_second_hollow": {"cell_A": [[3.0545, -1.7635, 0.0], [3.0545, 1.7635, 0.0], [0.0, 0.0, 23.0]], "fractional_positions": {"S": "0.0000 0.0000 0.3185; 0.6667 0.6667 0.4270", "Pt": "0.3333 0.3333 0.3728", "Cl": "0.3333 0.3333 0.5624; 0.6667 0.6667 0.6814", "Zn": "0.0000 0.0000 0.6219"}}, "notes_on_the_results": {"doubts": ["In r²SCAN+rVV10 a smooth curve misses the calculated energies or slopes by over 5% of the barrier, so what is read from that curve is rough. r²SCAN+rVV10's curve is instead drawn through its energies alone, since its forces can ripple across the FFT grid."]}, "run_times": ["r²SCAN+rVV10 relaxation in VASP, 15 runs (3 to 6 atoms): 36 to 900 s each on 8 vCPUs (AMD EPYC, Intel Xeon).", "r²SCAN+rVV10 relaxation in VASP, 6 runs (6 atoms): 426 to 2,143 s each on 16 vCPUs (AMD EPYC, Intel Xeon).", "r²SCAN+rVV10 single point and bands in VASP, 2 runs (6 atoms): 300 to 361 s each on 16 vCPUs (AMD EPYC, Intel Xeon).", "r²SCAN+rVV10 single points in VASP, 2 runs (6 atoms): 608 to 1,756 s each on 8 vCPUs (AMD EPYC).", "rev-vdW-DF2 relaxation in VASP, 18 runs (3 to 6 atoms): 35 to 443 s each on 8 vCPUs (AMD EPYC, Intel Xeon).", "rev-vdW-DF2 single point and bands in VASP, 2 runs (6 atoms): 114 to 122 s each on 16 vCPUs (AMD EPYC).", "rev-vdW-DF2 single point and bands with spin–orbit coupling in VASP, 2 runs (6 atoms): 613 to 812 s each on 32 vCPUs (AMD EPYC, Intel Xeon).", "rev-vdW-DF2 single points in VASP, 2 runs (6 atoms): 439 to 471 s each on 8 vCPUs (AMD EPYC).", "optB86b-vdW relaxation in VASP, 18 runs (3 to 6 atoms): 44 to 713 s each on 8 vCPUs (AMD EPYC, Intel Xeon).", "optB86b-vdW single point and bands in VASP, 2 runs (6 atoms): 97 to 123 s each on 16 vCPUs (AMD EPYC, Intel Xeon).", "optB86b-vdW single points in VASP, 2 runs (6 atoms): 495 to 627 s each on 8 vCPUs (AMD EPYC).", "LDA relaxation in VASP, 18 runs (3 to 6 atoms): 18 to 602 s each on 8 vCPUs (AMD EPYC, Intel Xeon).", "LDA single point and bands in VASP, 2 runs (6 atoms): 190 to 347 s each on 16 vCPUs (AMD EPYC, Intel Xeon).", "LDA single points in VASP, 2 runs (6 atoms): 204 to 229 s each on 8 vCPUs (AMD EPYC).", "HSE06-D3(BJ) single point in VASP, 4 runs (6 atoms): 969 to 1,621 s each on 32 vCPUs (AMD EPYC, Intel Xeon).", "r²SCAN+rVV10 single points with spin in VASP, 2 runs (6 atoms): 613 to 932 s each on 8 vCPUs (AMD EPYC, Intel Xeon).", "r²SCAN+rVV10 single points of the layers, together and alone, in VASP, 2 runs (6 atoms): 347 to 566 s each on 8 vCPUs (AMD EPYC).", "r²SCAN+rVV10 relaxation in VASP (6 atoms): 460 s on 32 vCPUs (AMD EPYC)."]}